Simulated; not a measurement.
{"material": "amorphous Si₃N₄", "defect": "interstitial K", "method": "These results are calculated by density functional theory, in the hybrid HSE06 unless a key names another functional. The film is modelled by 6 periodic cells, with no surface, which were chosen from 32 for a low energy, a wide gap and few dangling bonds. First learned NEP potentials quenched them from the melt at about 20 K/ps and a chosen density, with springs against gas molecules, and the learned PET-MAD-S 1.6 annealed those. r²SCAN then aged each by keeping whichever of over 100 local disturbances lowered it, and r²SCAN+rVV10 relaxed it to zero stress. Plain r²SCAN then relaxed its atoms once more. Each site is a random hollow of a cell. The film only relaxes about the defect, and isn't melted or annealed with it, so an impurity that was there during growth may be bonded otherwise. The search can move the defect by a bond or more, and to another place at each charge. Our plane-wave PAW DFT code relaxed each charge at fixed volume and spin, first in r²SCAN (500 eV) from distorted starts and from the neighbouring charges' structures, and then in HSE06 (450 eV) from the best of those, at Γ. Spin–orbit coupling and zero-point motion are left out. Charged cells have Kumagai and Oba's correction, and vertical levels that of Gake et al., both in our own code, with the film's dielectric constants from perturbation theory in r²SCAN, at Γ in one to three of its cells.", "known_error": "In our tests, mostly on vacancies, H and main-group guests in oxides and nitrides, a site's thermodynamic level in HSE06 moved by 0.05 eV in VASP at the same structures (root mean square), by 0.2 in a cell four times as large, and by 0.2 with 60% more starts, which moved a mean of six sites by 0.1. Most hardly moved, and a few by 1 eV or more. Those starts moved HSE06's vertical levels by 0.4 eV, and formation energies in both HSE06 and r²SCAN by 0.2, apart from two sites in Si₃N₄. Where we compared them, HSE06's gaps of such cells lay from about 1.5 eV under measured ones (SiO₂ and AlN) to about 1 over (Nb₂O₅), so whether a level near an edge is in a real film's gap isn't settled.", "check_against_measurements": "We found no measured level of an identified defect in an amorphous nitride. In HSE06, eleven vertical levels in amorphous oxides were 0.9 eV from measured absorption, photoemission and detrapping energies (root mean square), which misses our bar of 0.6, though an absorption also has the attraction that these leave out. The error in a change was 1.2 eV, against 2.1 for predicting none. HSE06's thermodynamic levels in two silicate glasses failed against redox potentials in melts: under 80% of pairs were in order, and changes were worse than predicting none. A melt compensates each charge and these cells don't, and the errors follow the defect's charge, by about 1 eV for each unit.", "definitions": "A level is the Fermi level at which two relaxed charges are equal in energy, whatever barrier lies between them. A vertical level keeps the atoms of its first charge, and has no attraction between electron and hole. Each method's edges are its own highest filled and lowest empty levels of the same cell with nothing added. They can be tail states, and they and the film's own traps can lie on the miscoordinated atoms that a fast quench leaves. U is the level at which a charge gains an electron less that at which it loses one. It is given only at sites where every carrier is on or beside the defect, and the spin on the K changes in both steps with no bond between anions made or broken, so its mean needn't be the difference of the mean levels. A carrier counts as spread if under about half of it lies in a sphere of 15 atoms' volume. So small a cell can't hold a shallow, hydrogen-like state. A state with no unpaired electron is spin-restricted. Each method has its own state of each charge, which is the lowest that it found, except that one with a spread carrier has to be 0.7 eV lower to count, and one with a carrier trapped elsewhere 0.5 eV. Charges that weren't tried can be lower, as the film itself can trap further carriers. A bond is any contact within 0.45 Å of the covalent radii's sum that no third atom bridges at over 80°. Formation energies have the Fermi level at the method's own valence edge, and exchange atoms with bcc K. They leave out what the glass itself gained, where undoing the defect shows a gain. If the K held all the change, its formal valence would be the charge. An atom's spin or share is that in its Voronoi cell.", "charges_tried": ["+1", "0"], "site": "4 of 6", "place_angstrom": [5.33, 0.33, 1.09], "the_host_cells_atoms_by_number_of_bonds_in_r2scan": {"N": {"2": 3, "3": 56, "4": 5}, "Si": {"4": 46, "5": 2}}, "structure_before_relaxing_made_from_the_r2scan_host": {"lattice_angstrom": [[10.895, -0.11, -0.23], [-0.111, 10.593, 0.037], [-0.231, 0.037, 10.568]], "positions_angstrom": {"N1": [8.18, 4.23, 0.93], "N2": [6.52, 0.1, 9.46], "N3": [7.82, 9.2, 4.79], "N4": [3.16, 2.53, 0.58], "N5": [0.16, 4.86, 8.09], "N6": [5.73, 0.32, 6.84], "N7": [5.23, 3.56, 2.25], "N8": [5.9, 0.13, 4.06], "N9": [1.57, 10.33, 7.78], "N10": [7.11, 6.58, 0.59], "N11": [5.29, 4.15, 7.15], "N12": [2.09, 9.65, 10.44], "N13": [7.27, 9.54, 2.02], "N14": [4.32, 7.58, 6.56], "N15": [3.23, 3.65, 5.17], "N16": [2.48, 4.24, 2.72], "N17": [7.47, 2.34, 8.16], "N18": [1.25, 0.19, 2.22], "N19": [9.86, 2.35, 6.88], "N20": [9.54, 6.27, 9.98], "N21": [8.59, 1.46, 0.4], "N22": [4.88, 6.47, 9.06], "N23": [1.02, 7.09, 6.51], "N24": [9.58, 3.28, 4.01], "N25": [4.81, 5.26, 4.49], "N26": [6.9, 1.74, 2.34], "N27": [1.92, 1.7, 6.45], "N28": [6.91, 8.38, 7.76], "N29": [8.71, 10.39, 7.96], "N30": [4.51, 9.2, 8.72], "N31": [4.66, 8.19, 0.63], "N32": [4.71, 6.1, 1.79], "N33": [8.92, 7.16, 2.11], "N34": [7.29, 5.13, 8.63], "N35": [2.18, 9.92, 4.8], "N36": [9.76, 3.53, 9.56], "N37": [10.87, 2.75, 1.55], "N38": [7.17, 5.26, 3.31], "N39": [8.37, 8.78, 10.25], "N40": [5.85, 2.62, 10.38], "N41": [7.79, 4.11, 5.99], "N42": [1.22, 1.8, 4.05], "N43": [1.27, 2.48, 8.97], "N44": [5.33, 8.03, 3.6], "N45": [9.33, 7.93, 6.5], "N46": [3.6, 4.05, 9.38], "N47": [-0.28, 8.82, 8.97], "N48": [2.66, 8.55, 2.48], "N49": [1.31, 4.8, 0.21], "N50": [10.42, 10.21, 5.78], "N51": [2.99, 6.85, 4.39], "N52": [9.47, 0.51, 3.03], "N53": [5.72, 2.46, 4.88], "N54": [2.82, 5.52, 7.28], "N55": [0.02, 5.5, 2.73], "N56": [2.38, 7.81, 8.79], "N57": [3.78, 1.49, 3.0], "N58": [8.13, 1.24, 5.53], "N59": [3.88, 1.31, 8.79], "N60": [9.49, 5.95, 4.81], "N61": [0.95, 4.51, 5.32], "N62": [0.29, 7.95, 4.06], "N63": [0.25, 8.2, 1.18], "N64": [6.75, 6.78, 5.57], "Si65": [7.53, 9.54, 8.91], "Si66": [2.08, 3.61, 10.06], "Si67": [6.29, 0.96, 5.51], "Si68": [5.5, 5.11, 2.94], "Si69": [5.27, 7.87, 7.98], "Si70": [10.62, 7.15, 2.35], "Si71": [8.03, 5.71, 1.96], "Si72": [4.94, 7.01, 5.02], "Si73": [5.34, 6.65, 0.23], "Si74": [1.35, 0.1, 6.06], "Si75": [7.65, 8.09, 6.18], "Si76": [7.79, 5.53, 4.99], "Si77": [4.2, 5.05, 8.19], "Si78": [5.13, 0.16, 8.33], "Si79": [10.46, 7.28, 5.35], "Si80": [6.63, 3.06, 1.33], "Si81": [-0.21, 3.17, 8.38], "Si82": [4.85, 3.74, 5.55], "Si83": [8.1, 0.59, 1.91], "Si84": [1.75, 2.88, 5.28], "Si85": [2.38, 0.58, 3.5], "Si86": [2.02, 8.28, 4.08], "Si87": [7.11, 1.65, 9.69], "Si88": [3.44, 8.7, 9.91], "Si89": [10.62, 5.05, 9.49], "Si90": [6.99, 3.97, 7.55], "Si91": [8.9, 2.9, 5.45], "Si92": [9.89, 9.35, 7.28], "Si93": [9.53, 2.9, 0.5], "Si94": [7.93, 5.56, 10.0], "Si95": [7.91, 8.21, 1.15], "Si96": [9.12, -0.08, 4.68], "Si97": [0.98, 4.37, 1.87], "Si98": [1.35, 9.15, 8.96], "Si99": [4.19, 7.75, 2.26], "Si100": [2.68, 7.22, 7.19], "Si101": [3.54, 2.98, 2.14], "Si102": [11.0, 1.32, 2.58], "Si103": [2.93, 5.1, 4.26], "Si104": [5.48, 1.63, 3.37], "Si105": [6.51, 9.3, 3.63], "Si106": [1.56, 9.36, 1.39], "Si107": [1.18, 5.39, 6.84], "Si108": [2.27, 1.35, 8.1], "Si109": [10.42, 4.69, 4.07], "Si110": [8.53, 1.32, 7.27], "Si111": [9.9, 7.98, 10.1], "Si112": [4.21, 2.55, 9.93], "K113": [5.33, 0.33, 1.09]}}, "gap_in_hse06_ev": 4.14, "gap_in_r2scan_ev": 3.26, "levels": [{"charges": "+1/0", "above_valence_edge_in_hse06_ev": 2.35, "below_conduction_edge_in_hse06_ev": 1.79, "above_valence_edge_in_r2scan_ev": 1.69, "notes_on_hse06": ["Here a carrier lies mainly on the film's atoms beyond the defect's first neighbours at charge 0, in a trap that the film has anyway or that the defect made."]}], "states_in_hse06": [{"charge": "+1", "unpaired_electrons": 0, "lowest_of_the_charges_tried_at_fermi_levels": "below 2.35 eV", "formation_energy_in_r2scan_ev": -2.27, "correction_included_in_hse06_ev": 0.41, "bonds_of_the_added_K": "N at 2.59, N at 2.73, N at 2.80, N at 2.87, N at 2.93, N at 3.00, N at 3.01, N at 3.05, N at 3.08 Å", "unpaired_electrons_tried_in_either_method": [0], "starts": {"HSE06": 1, "r²SCAN": 7}, "largest_force_ev_per_angstrom": 0.026, "relaxed_positions_of_atoms_that_moved_over_0.15_angstrom": {"Si88": [3.4, 8.54, 9.87], "Si99": [4.13, 7.63, 2.33], "K113": [4.84, 0.05, 0.96]}}, {"charge": "0", "unpaired_electrons": 1, "carriers": "some trapped elsewhere in the film", "lowest_of_the_charges_tried_at_fermi_levels": "above 2.35 eV", "formation_energy_in_r2scan_ev": -0.58, "bonds_of_the_added_K": "N at 2.62, N at 2.73, N at 2.82, N at 2.85, N at 2.88, N at 2.95, N at 3.06, N at 3.08, N at 3.14, N at 3.15 Å", "atoms_with_most_spin": [{"atom": "Si80", "spin": 0.45, "from_the_added_atom_angstrom": 3.5, "bonds": "N at 1.71, N at 1.72, N at 1.78 Å"}, {"atom": "N1", "spin": 0.15, "from_the_added_atom_angstrom": 5.8, "bonds": "Si at 1.73, Si at 1.78, Si at 1.80 Å"}], "unpaired_electrons_tried_in_either_method": [1], "starts": {"HSE06": 2, "r²SCAN": 14}, "largest_force_ev_per_angstrom": 0.026, "relaxed_positions_of_atoms_that_moved_over_0.15_angstrom": {"N1": [8.57, 4.46, 0.83], "N7": [5.07, 3.38, 2.51], "N20": [9.6, 6.35, 9.8], "N31": [4.49, 7.98, 0.7], "N32": [4.75, 5.93, 1.82], "N51": [2.94, 6.82, 4.04], "Si72": [5.17, 6.98, 5.06], "Si80": [6.45, 3.1, 1.41], "Si88": [3.4, 8.49, 9.89], "Si99": [4.05, 7.53, 2.43], "Si101": [3.43, 2.89, 2.2], "K113": [4.84, -0.03, 0.99]}}]}